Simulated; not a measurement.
{"formula": "NdCu2In", "space_group": "Fm-3m", "property": "plasma frequency and Fermi velocity", "method": {"name": "r²SCAN", "program": "Our DFT code and BoltzTraP2 26.3.1", "known_error": "In our tests on 28 metals, its plasma frequencies missed the measured ones by 13% in the median and were mostly too high, most of all in the magnets Fe and FeSn, at 1.7 and 2.6 times the measured."}, "notes": ["BoltzTraP2 interpolated the bands from 560 irreducible k-points. The sums over the Fermi surface are at 300 K, without spin–orbit coupling. The plasma frequency is Drude's, unscreened. All electrons are taken to have one mean free path λ, which isn't calculated. Correlations that make electrons heavier are left out.", "The remaining notes are on the crystal's structure and ground state.", "Nd is calculated as trivalent, with its 4f electrons held in the core, so their moment and levels are left out. Its PAW file is pslibrary's, regenerated with an added f projector that was set by agreement with VASP."], "values": {"plasma_frequency_eV": 4.43, "rms_fermi_velocity_1e5_m_per_s": 6.66, "resistivity_times_mean_free_path_1e-16_ohm_m2": 17.2}, "structure": {"cell": {"a": 6.735}, "sites": [["Nd", "4a", 0, 0, 0], ["Cu", "8c", 0.25, 0.25, 0.25], ["In", "4b", 0.5, 0.5, 0.5]], "relaxed_in": "r²SCAN", "starting_structure": "a measured one from the Crystallography Open Database"}, "ground_state": {"method": "r²SCAN", "program": "our DFT code", "energy_above_hull_meV_per_atom": 35, "magnetic_order_without_4f_moments": "none"}, "notes_on_the_results": {"notes": ["On their own k-mesh, these sums have 0.32 states per eV and atom at the Fermi level."]}, "run_times": {"this_property": ["Our DFT code, r²SCAN single point with band energies, 7 runs (4 atoms, 8×8×8 k-mesh): from 8 s (bands at 45 k-points) to 22 s (bands at 560 k-points) on 4 vCPUs (AMD EPYC), summing to 1.7 min.", "BoltzTraP2, band interpolation and Boltzmann transport, 4 runs (4 atoms, 4 bands): from 10 s (45 irreducible k-points) to 15 s (560 irreducible k-points) on 4 vCPUs (AMD EPYC), summing to 45 s.", "Together these used 9.9 vCPU-minutes."]}}